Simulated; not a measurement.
{"formula": "Bi2S6O21", "space_group": "P-1", "property": "point defect", "of": {"defect": "Ni on Bi's site", "site_is_one_of": [["Bi", "2i", 0.0906, 0.0944, 0.2668], ["Bi", "2i", 0.3416, 0.4136, 0.7239]]}, "method": {"name": "r²SCAN+rVV10 supercell at one k-point, searched from several starting structures in PBEsol, corrected for its size, and set against HSE06's band edges", "program": "VASP 6.6.1, with our DFT code for the band edges and the permittivity, and pydefect 0.10.1 for the correction", "known_error": "Twenty-nine levels of Ti to Cu, nearly all in tetrahedral semiconductors, were 0.2 eV from measured ones on average, but both in gaps of over 3.5 eV were 0.8 too high; formation energies were 0.5 eV off for Schottky and Frenkel pairs, nearly all in halides, and a like calculation of neutral oxygen vacancies was 0.8 eV off."}, "notes": ["Charges from +1 to −3 were calculated, in a supercell of 116 atoms whose images lie 11.7 Å apart. There, at one mean-value k-point, away from Γ, VASP relaxed 26 defect structures with PBEsol, and then, with r²SCAN+rVV10, the best at each charge that the defect held. A relaxation stops, often at its first step in the second functional, once it is predicted to gain under 4 meV more in the first or 8 meV in the second, and that gain is counted. One that runs out of steps may have up to 50 meV left. The size correction (after Kumagai and Oba) uses a static permittivity of 10.0 to 16.1 by axis.", "Only the nearest neighbours are listed, so longer bonds may be left out.", "The remaining notes are on the crystal's structure and ground state.", "A crystal with this formula and space group has been made, but this one began from another, predicted structure, and needn't have the same arrangement of atoms.", "Without spin–orbit coupling, a wide gap in r²SCAN+rVV10 of an oxide of Bi is typically within about 10% of the measured edge of absorption.", "With spin–orbit coupling a gap in r²SCAN+rVV10 is usually too narrow, so it needn't be nearer the real one than the gap without."], "caution": "Some of these results are doubtful; see the notes after them.", "structure": {"cell": {"a": 6.54, "b": 10.185, "c": 11.474, "alpha": 91.13, "beta": 97.35, "gamma": 94.39}, "sites": [["Bi", "2i", 0.0906, 0.0944, 0.2668], ["Bi", "2i", 0.3416, 0.4136, 0.7239], ["S", "2i", 0.0838, 0.8098, 0.4493], ["S", "2i", 0.1296, 0.446, 0.2349], ["S", "2i", 0.1658, 0.1698, 0.9296], ["S", "2i", 0.2218, 0.6736, 0.9089], ["S", "2i", 0.4247, 0.0672, 0.7746], ["S", "2i", 0.4673, 0.702, 0.5419], ["O", "2i", 0.0169, 0.5118, 0.6894], ["O", "2i", -0.0118, 0.0975, 0.8615], ["O", "2i", 0.0052, 0.4216, 0.1068], ["O", "2i", 0.029, 0.7978, 0.5672], ["O", "2i", 0.0706, 0.2474, 0.6423], ["O", "2i", 0.166, 0.9414, 0.4234], ["O", "2i", 0.1878, 0.7776, 0.8245], ["O", "2i", 0.1698, 0.165, 0.0545], ["O", "2i", 0.2127, 0.3225, 0.2698], ["O", "2i", 0.2107, 0.302, 0.8885], ["O", "2i", 0.2477, 0.7121, 0.0296], ["O", "2i", 0.2681, 0.7153, 0.4406], ["O", "2i", 0.2396, 0.0076, 0.7032], ["O", "2i", 0.2905, 0.5474, 0.2191], ["O", "2i", 0.3686, 0.5831, 0.8756], ["O", "2i", 0.381, 0.6272, 0.6325], ["O", "2i", 0.4115, 0.0191, 0.2044], ["O", "2i", 0.364, 0.0869, 0.9072], ["O", "2i", 0.4058, 0.3741, 0.5253], ["O", "2i", 0.4472, 0.1668, 0.4233], ["O", "2i", 0.5107, 0.803, 0.2637]], "relaxed_in": "r²SCAN+rVV10", "starting_structure": "a calculated one from the Alexandria database"}, "values": {"stable_charges": null, "transition_levels": null, "formation_energy_with_fermi_level_at_valence_band_top_eV": null, "formation_energy_with_fermi_level_in_mid_gap_eV": null}, "ground_state": {"method": "r²SCAN+rVV10", "program": "our DFT code", "energy_above_hull_meV_per_atom": 0, "magnetic_order": "none"}, "notes_on_the_results": {"notes": ["The band edges are HSE06's, by our DFT code, 6.0 eV apart. Aligned by the mean electrostatic potential, HSE06's valence-band top lies 0.75 eV below r²SCAN+rVV10's, and its conduction-band bottom 0.34 eV above r²SCAN+rVV10's, whose gap is 4.92 eV with the supercell's settings. These values leave out spin–orbit coupling, which narrows the ground state's gap by 1.12 eV. Unless it is said below, a deep level stays put while those edges move, so its depth changes by that edge's shift.", "The defect's levels aren't settled, since at a charge of +1, 0, −2 and −3 a run didn't finish or didn't settle.", "The study goes on without counting those runs of the defect, so none of the numbers below is settled. That leaves no calculated state at a charge of −3, though one there may be stable. It may lie far lower, so any formation energy below may be far too high, and any charge beyond those that were calculated is a guess. As the Fermi level rises through the gap, the defect's charge goes from +1 to 0, then −1, then −2. (+1/0) lies 0.19 eV above the valence-band top and 5.83 eV below the conduction-band bottom. (0/−1) lies 1.11 eV above the valence-band top and 4.91 eV below the conduction-band bottom. (−1/−2) lies 5.42 eV above the valence-band top and 0.60 eV below the conduction-band bottom.", "At a charge of −1, with two unpaired electrons and 89% of the atoms' spin on one Ni, it has 6 O at 1.99 to 2.40 Å, where Bi had 9 O at 2.39 to 2.80 Å (of which 3 O are now 3.19 to 3.50 Å away), and lies 0.8 Å off the site. At a charge of −2, with one unpaired electron and 82% of the atoms' spin on one Ni, it has 6 O at 2.09 to 2.34 Å, where Bi had 9 O at 2.39 to 2.80 Å (of which 3 O are now 3.05 to 3.35 Å away), and lies 0.6 Å off the site. At a charge of 0, with three unpaired electrons and 64% of the atoms' spin on one Ni, it has 6 O at 1.97 to 2.39 Å, where Bi had 9 O at 2.39 to 2.80 Å (of which 3 O are now 3.23 to 3.55 Å away), and lies 0.9 Å off the site. At a charge of +1, it has 6 O at 1.85 to 2.03 Å, where Bi had 9 O at 2.39 to 2.80 Å (of which 3 O are now 3.46 to 3.75 Å away), and lies 1.1 Å off the site, and 3 O atoms have moved 0.9 to 1.0 Å towards the defect's site.", "Formation energy, not settled: 0.77 eV with the Fermi level in mid-gap (2.49 eV at the valence-band top and −2.84 eV at the conduction-band bottom), under the conditions of growth that favour the defect most, with chemical potentials, counted from the elements at 0 K, of −3.35 eV for Ni and −4.83 eV for Bi, in equilibrium with O₂ gas at 1000 K and 1 bar, solid SO₃ from the Materials Project and solid NiS₂O₇ from our own calculations. Where the energy is below zero, the defect would form until it had moved the Fermi level.", "At a charge of 0 the defect can capture an electron from the conduction-band bottom, which frees 4.91 eV. Its luminescence isn't settled, since its levels aren't, so these numbers are only for information. The atoms then move, by 2.5 amu^½ Å in mass-weighted distance, and give 0.68 eV to phonons, so the emission peaks at 4.23 eV. Of that relaxation, 0.39 eV is the correction for the cell's size, mostly for the ions' polarisation beyond it. The motion and its forces are only those within the cell. By the forces that set off that motion, the phonons' mean energy is 84 meV, and so the Huang–Rhys factor is 8.1. That makes the band 0.56 eV wide at half its height in the cold, and 0.58 eV at 300 K. The two states' parabolas cross 6.6 eV up, which is the classical barrier to capture without light. Any error in HSE06's gap passes into these energies.", "At a charge of +1, 0, −1, −2 and −3 at least one starting structure didn't settle, or rearranged the whole cell, and is left out. It didn't settle on every site, so a lower one may have been missed. Where Ni has a partly filled d or f shell, its levels are less sure, since r²SCAN misplaces such a shell. (+1/0) lies inside r²SCAN+rVV10's own valence band, and is in the gap only if it really stays put while that edge moves to HSE06's.", "The remaining notes are on the crystal's structure and ground state.", "The crystal's relaxation moved far from the starting structure.", "The crystal's strongest bonds, judged by their lengths, formed layers before its relaxation, and now form a three-dimensional network.", "The ground state's band edges weren't searched for again with spin–orbit coupling, so its gap with that may be too wide."]}, "run_times": {"this_property": ["Our DFT code, r²SCAN single point, 2 runs (58 atoms): 14 s (16 k-points) and 39 s (60 k-points) on 16 vCPUs (AMD EPYC).", "Our DFT code, r²SCAN single point with band energies, 2 runs (58 atoms, 16 k-points): 20 s (bands at 14 k-points) and 51 s (bands at 63 k-points) on 16 vCPUs (AMD EPYC).", "Our DFT code, HSE06 single point with band energies (58 atoms, 8 k-points, bands at 1 k-point): 5.6 min on 32 vCPUs (AMD EPYC).", "Our DFT code, r²SCAN single point with band energies (58 atoms, 32 k-points, bands at 4 k-points): 27 s on 16 vCPUs (AMD EPYC).", "Our DFT code, r²SCAN DFPT Γ-point phonons, permittivity and Born charges with their ground state (58 atoms, 16 k-points, further k-points of its own for the field's response): 5.2 min on 16 vCPUs (AMD EPYC).", "pydefect, finite-size charge corrections, 16 runs: 2 to 6 s each on 4 vCPUs (AMD EPYC), summing to 57 s.", "Its runs, timed or not, include those on the perfect crystal, and any on an element, but not those behind its hull of competing phases."]}}